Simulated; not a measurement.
{"formula": "Ca4Sb2O", "space_group": "I4/mmm", "property": "point defect", "of": {"defect": "interstitial H"}, "method": {"name": "r²SCAN+rVV10 supercell at one k-point, searched from several starting structures in PBEsol, corrected for its size, and set against HSE06's band edges", "program": "VASP 6.6.1, with our DFT code for the band edges and the permittivity, and pydefect 0.10.1 for the correction", "known_error": "Hydrogen's levels were 0.07 eV from measured ones on average in eight semiconductors; formation energies were 0.5 eV off for Schottky and Frenkel pairs, nearly all in halides, and a like calculation of neutral oxygen vacancies was 0.8 eV off."}, "notes": ["Charges from +1 to −1 were calculated, in a supercell of 49 atoms whose images lie 10.4 Å apart. There, at one mean-value k-point, away from Γ, VASP relaxed twelve defect structures with PBEsol, and then, with r²SCAN+rVV10, the best at each charge that the defect held. A relaxation stops, often at its first step in the second functional, once it is predicted to gain under 4 meV more in the first or 8 meV in the second, and that gain is counted. One that runs out of steps may have up to 50 meV left. The size correction (after Kumagai and Oba) uses a static permittivity of 17 to 33 by axis.", "H₂ is taken as no richer than at 1000 K and 1 bar, and all else is at 0 K. Steam and hydrogen's other gaseous compounds are counted only as solids at 0 K, so in a crystal that hydrogen reduces easily the true formation energy is higher.", "Only its likeliest places were calculated, so a lower one may have been missed. Only the nearest neighbours are listed, so longer bonds may be left out.", "The remaining notes are on the crystal's structure and ground state.", "The gap in r²SCAN+rVV10 is typically 20 to 30% too narrow, by our tests.", "With spin–orbit coupling a gap in r²SCAN+rVV10 is usually too narrow, so it needn't be nearer the real one than the gap without."], "structure": {"cell": {"a": 4.668, "c": 16.212}, "sites": [["Ca", "4c", 0, 0.5, 0], ["Ca", "4e", 0, 0, 0.1651], ["Sb", "4e", 0, 0, 0.3607], ["O", "2a", 0, 0, 0]], "relaxed_in": "r²SCAN+rVV10", "starting_structure": "a measured one from the Crystallography Open Database"}, "values": {"host_band_gap_eV": 1.54, "stable_charges": [1, -1], "transition_levels": [{"charges": "+1/-1", "above_valence_band_eV": 0.54, "below_conduction_band_eV": 1.0}], "formation_energy_with_fermi_level_at_valence_band_top_eV": {"+1": 1.15, "-1": 2.22}, "formation_energy_with_fermi_level_in_mid_gap_eV": 1.45, "growth_for_these_energies": {"favours_the_defect": "most", "chemical_potentials_from_elements_at_0_K_eV": {"H": -0.71}, "in_equilibrium_with": ["H₂ gas at 1000 K and 1 bar"]}}, "ground_state": {"method": "r²SCAN+rVV10", "program": "our DFT code", "energy_above_hull_meV_per_atom": 0, "magnetic_order": "none"}, "notes_on_the_results": {"notes": ["Aligned by the mean electrostatic potential, HSE06's valence-band top lies 0.18 eV below r²SCAN+rVV10's, and its conduction-band bottom 0.15 eV above r²SCAN+rVV10's, whose gap is 1.21 eV with the supercell's settings. These values leave out spin–orbit coupling, which narrows the ground state's gap by 0.18 eV. Unless it is said below, a deep level stays put while those edges move, so its depth changes by that edge's shift.", "The level (+1/−1) takes more than one electron at once (negative U), and there the charge 0 lies 0.28 eV higher with its hole self-trapped (and its self-interaction taken out).", "At a charge of +1, it has 1 Sb at 1.76 Å. At a charge of −1, it has 4 Ca at 2.39 Å.", "The following capture's numbers are only for information, and aren't settled, since one of its two states is never stable. At a charge of 0 the defect can capture an electron from the conduction-band bottom, which frees 1.29 eV. The atoms then move, by 3.7 amu^½ Å in mass-weighted distance, and give 0.86 eV to phonons, so the emission peaks at 0.43 eV. Of that relaxation, 0.15 eV is the correction for the cell's size, mostly for the ions' polarisation beyond it. The motion and its forces are only those within the cell. By the forces that set off that motion, the phonons' mean energy is 59 meV, and so the Huang–Rhys factor is 15. That makes the band 0.53 eV wide at half its height in the cold, and 0.59 eV at 300 K. The two states' parabolas cross 0.05 eV up, which is the classical barrier to capture without light. Any error in HSE06's gap passes into these energies. This capture is at the level (0/−1), 0.25 eV above the valence-band top and 1.29 eV below the conduction-band bottom. That isn't among the levels above, since the state at a charge of 0 misses being stable by 0.28 eV where it comes nearest. In that state the hole traps itself. 26% of its orbital is on one Sb, with 18% on one H and 13% in all on two Ca nearby. The Sb's 9 bonds to Ca, of 3.12 to 3.30 Å, lengthen by between 0.02 and 0.08 Å. Of the atoms that hold it, one H and one Sb close from 3.07 to 2.29 Å.", "With the Fermi level at the valence-band top, the formation energy is 1.97 eV at a charge of 0. By these runs that charge is never stable."]}, "run_times": {"this_property": ["Our DFT code, r²SCAN single point, 2 runs (7 atoms): 6 s (75 k-points) and 7 s (243 k-points) on 4 vCPUs (Intel Xeon Platinum 8488C).", "Our DFT code, r²SCAN single point with band energies, 5 runs (7 atoms, 75 k-points): from 4 s (bands at 5 k-points) to 8 s (bands at 55 k-points) on 4 vCPUs, summing to 29 s.", "Our DFT code, HSE06 single point with band energies (7 atoms, 147 k-points, bands at 2 k-points): 58 s on 16 vCPUs (AMD EPYC).", "Our DFT code, r²SCAN single point with band energies (7 atoms, 147 k-points, bands at 4 k-points): 7 s on 4 vCPUs (AMD EPYC).", "Our DFT code, r²SCAN DFPT Γ-point phonons, permittivity and Born charges with their ground state (7 atoms, 100 k-points, 600-point k-mesh for the density and further k-points of its own for the field's response): 37 s on 16 vCPUs (AMD EPYC).", "pydefect, finite-size charge corrections, 15 runs: 2 to 3 s each on 4 vCPUs (AMD EPYC), summing to 37 s.", "Its runs, timed or not, include those on the perfect crystal, and any on an element, but not those behind its hull of competing phases."]}}